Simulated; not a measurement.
{"formula": "K3Tm3NpS8", "space_group": "R-3m", "property": "effective masses", "method": {"name": "r²SCAN+rVV10 without spin–orbit coupling or phonons, as the bare bands' conductivity masses, averaged over each edge's carriers at 300 K", "program": "Our DFT code and BoltzTraP2 26.3.1 (and our DFT code for the ground state's spin–orbit coupling)"}, "notes": ["A carrier's mass is the harmonic mean over directions.", "The distance to the next band is the least at one k-point, among the states within 0.1 eV of the edge.", "The masses are averaged over magnetic domains.", "Real 4f levels, which are left out, can lie within the gap, and then take the place of a band edge.", "The moments are held in their order, which a real crystal may have lost at 300 K. Another order, even of nearly the same energy, can halve or double a heavy mass.", "Values are capped at 50 mₑ. A heavier mass is only rough, and the interpolation's noise can make it far too light.", "In reality an actinide's 5f bands are much changed by spin–orbit coupling and by correlation, which are left out, so the figures for any edge that is made of them are only a rough guide.", "The remaining notes are on the crystal's structure and ground state.", "Tm is calculated as trivalent, with its 4f electrons held in the core, so their moment and levels are left out. Its PAW file is pslibrary's, regenerated with an added f projector that was set by agreement with VASP.", "Tm's empty 4f level may really lie below the conduction band, and narrow the gap.", "A partly filled 5f shell has several states in r²SCAN, and a calculation can end in one that is up to 0.1 eV per atom above the lowest, with another gap and another ranking of the magnetic orders.", "The ground state's moments on neptunium are the spins alone, without the orbital moments that spin–orbit coupling brings. The real moments on neptunium, and their order, may be quite different, or they may vanish.", "r²SCAN puts the filled 5f levels of neptunium too high and the empty ones too low, so the real gap may be much wider than r²SCAN's.", "With spin–orbit coupling a gap in r²SCAN+rVV10 is usually too narrow, so it needn't be nearer the real one than the gap without.", "r²SCAN+rVV10 can choose the wrong magnetic order, or give one to a crystal that really has none."], "caution": "Some of these results are doubtful; see the notes after them.", "structure": {"cell": {"a": 7.895, "c": 22.028}, "sites": [["K", "9d", 0.5, 0, 0.5], ["Tm", "9e", 0.5, 0, 0], ["Np", "3a", 0, 0, 0], ["S", "6c", 0, 0, 0.2668], ["S", "18h", 0.1666, 0.8334, 0.0661]], "relaxed_in": "r²SCAN+rVV10", "starting_structure": "a calculated one from the Alexandria database"}, "values": {"electron_mass_mₑ": 4.3, "electron_masses_by_direction_mₑ": {"in the ab plane": 2.9, "along c": "over 50"}, "electron_density_of_states_mass_mₑ": 7.5, "effective_density_of_conduction_states_at_300_K_per_cm3": 5.2e+20, "distance_to_the_next_conduction_band_of_its_spin_eV": 0.04, "hole_mass_mₑ": 9.3, "hole_masses_by_direction_mₑ": {"in the ab plane": 6.4, "along c": "over 50"}, "hole_density_of_states_mass_mₑ": 6.7, "effective_density_of_valence_states_at_300_K_per_cm3": 4.4e+20, "distance_to_the_next_valence_band_of_its_spin_eV": 0.02}, "ground_state": {"method": "r²SCAN+rVV10", "program": "Our DFT code, and our DFT code for spin–orbit coupling", "energy_above_hull_meV_per_atom": 11, "magnetic_order_without_4f_moments": "antiferromagnetic"}, "notes_on_the_results": {"notes": ["Electrons: 2.90 mₑ in the ab plane and over 1700 along c, with a harmonic mean of 4.34. Their density-of-states mass, with all bands and valleys, is 7.55 mₑ. At the edge's own wavevector, the next band of its spin lies 0.10 eV higher. Among the states within 0.1 eV of the edge, that vertical distance falls to about 0.04 eV.", "Holes: 6.36 mₑ in the ab plane and 160 along c, with a harmonic mean of 9.35. Their density-of-states mass, with all bands and valleys, is 6.74 mₑ. At the edge's own wavevector, the next band of its spin lies 0.07 eV lower. Among the states within 0.1 eV of the edge, that vertical distance falls to about 0.02 eV.", "The gap of these bands, 1.52 eV, is well under HSE06's, 2.98, so their edges may be other states than the real ones, or have other shapes.", "The magnetic cell is twice as large as the crystal's primitive cell. That folds the bands, so the next band can be the same one, brought from another wavevector.", "The remaining notes are on the crystal's structure and ground state.", "The earlier builds can't add it with PAW files that hold 4f electrons in the core. The runs started from the ground state's moments, but not from its filling of the f orbitals, and may have ended in another. The two runs' gaps are 1.42 eV with the coupling and 1.60 eV without it, and the gap that is given adds that change to the ground state's own. The run with the coupling was started afresh, and also from the state without it. The starts ended within 0.1 meV per atom of each other, and the first is given."], "on_the_method": {"known_error": "We have no test on magnets or on bands as narrow as its electrons' and holes', whose masses depend strongly on the functional, and whose real carriers often hop as small polarons."}}, "run_times": {"this_property": ["Our DFT code, r²SCAN+rVV10 single point with band energies, 6 runs (30 atoms, 64 k-points, spin-polarised): from 1.9 min (bands at 1 k-point) to 21 min (bands at 181 k-points) on 16 vCPUs, summing to 50 min.", "BoltzTraP2, band interpolation and Boltzmann transport (30 atoms, 14 bands, 361 irreducible k-points): 5 s on 4 vCPUs (Intel Xeon).", "Together these used 13 vCPU-hours."]}}